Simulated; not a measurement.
{"title": "Selective deposition: binding and first reactions of Ru(PhEt)(Et-chd) [(1-ethyl-1,4-cyclohexadiene)(ethylbenzene)ruthenium] on bare TiN(100)", "notation": "A star marks what is bound to the surface. PhEt is ethylbenzene and Et-chd is 1-ethyl-1,4-cyclohexadiene.", "series": [{"series": "Selective deposition: Ru(PhEt)(Et-chd) [(1-ethyl-1,4-cyclohexadiene)(ethylbenzene)ruthenium] on each surface", "what_changes": "the surface"}, {"series": "Selective deposition: each precursor on bare TiN(100)", "what_changes": "the precursor"}], "method": {"slab": "The slab was cut from the bulk crystal, with 4 atomic layers. The lowest 2 are held at the bulk's places. For this record DFT relaxed all but the 52 held atoms of the slab's 104 (Ti₅₂N₅₂), in a periodic cell of 10.77 by 10.77 Å at 90° (1.16 nm²) that is 30 Å high.", "dft": "Plane-wave PAW DFT, with a cutoff of 510 eV (around which the plane waves fade out), a 3×3 mesh of k-points centred on Γ, Gaussian smearing of 0.2 eV and a dipole correction. Each gas is one molecule in a box, at the same cutoff. Structures were converged on r²SCAN+rVV10's own forces, to 0.03 eV/Å unless a doubt says otherwise, by our optimiser, in which a learned potential only chooses the next point. Each energy is then a single point with a search for lower electronic states, magnetic ones included. The values in optB88-vdW, rev-vdW-DF2 and RPBE are such single points on r²SCAN+rVV10's structures, and not those methods' own minima or saddles. RPBE has no dispersion term, so can put a state that dispersion binds, as it does a large adsorbed molecule, far too high.", "search_for_poses": "Poses of the whole molecule were proposed by the learned potential PET-MAD-S 1.6.0 and another learned potential, from 240 starts and by brief heating. DFT relaxed 7 of the lowest. The bound state is the lowest that stayed whole, of those and of the reactions' own starts, and a lower one may exist.", "search_for_reactions": "The sorts of reaction were chosen by rule, from the molecule's groups and the face's sites. Each was searched with the potential PET-MAD (PET-MAD-S 1.6, learned from r²SCAN without spin), with D3(BJ) added, from many docked starts at a few sites of each kind and from the lowest poses, by climbing from half-made bonds and by driving them. DFT followed the likeliest paths of the likeliest sorts, going by their tops and by how firmly their products are held. A product is its own path's, and a lower one may lie at another site. A saddle has a negative curvature in DFT, and was followed down on both sides. No barrier was searched for between the gas, the bound state and a path's own start. A lower path, or another reaction altogether, may exist.", "warnings": "The optimiser's points go through the program's interface for dynamics, which can warn of a trajectory's energy whenever the search jumps to an unrelated structure. A real change of electronic state at a given structure shows against its single point, and is then listed as a doubt.", "states": "All of these are r²SCAN+rVV10's, unless a key names another method. An atom's number is its place in the cell, and a bonded neighbour is any atom within about 1.3 times the sum of the covalent radii, which at a saddle can be a mere contact. Energies count from the surface before the step, with any arriving gas far away. An imaginary wavenumber is from DFT's curvature along a direction that the optimiser's model gave, so its size is a lower limit. Where a molecule has no bound empty level, its LUMO is a state of its box. A d band's centre is taken from 10 eV below the Fermi level to 5 eV above. The dipole is the whole cell's, and is positive where its positive end is on top. Lists of vibrations hold the other atoms still, and so can give a smaller imaginary one. Positions are those of the molecule and the atoms that hold it, with the vacuum along +z."}, "known_errors": ["This method's transition states missed our check against measurements: r²SCAN+rVV10 put 18 of 19, mostly of small molecules on silicon and metals, lower against the gas than experiments do, and was off by 0.38 eV on average (76% of their mean size, or 3.7 decades in a rate at 250 °C), and rev-vdW-DF2 by 0.30 eV (59%). A second check judged r²SCAN+rVV10's mean errors by pass marks that we fixed beforehand. Its measurements are mostly of small molecules, and its desorptions mostly of weakly bound ones, near 200 K. The 55 free-energy barriers to desorption from metals were 22% off, mostly too high, which passes, but is no better than guessing one value for all (rev-vdW-DF2 was 30% off, mostly too low, and misses). Without Au and Ag r²SCAN+rVV10's error is 32%, which would miss. The 31 on bare oxides and graphite were 18% off, which passes (rev-vdW-DF2 was 29% off, and misses). The 20 prefactors of desorption were 1.5 decades off, mostly too high, which only just passes, but is no better than guessing one value for all. The 16 free-energy barriers to a first reaction on metals were 26% off, mostly too low, which misses (rev-vdW-DF2 was 26% off, mostly too low, and misses). The 14 free-energy barriers to a layer's decomposition on metals were 51% off, mostly too high, which misses, and is no better than guessing one value for all (rev-vdW-DF2 was 50% off, and misses). The worst was four times too high, in a perfect layer that left its fragments no free site, and 3 more layers gave no value. The 10 chances that a precursor reacts at a collision were 4.2 decades off, too high in 8, which misses, and is no better than guessing one value for all (rev-vdW-DF2 was 4.0 decades off, too high in 8, and misses). About half of those references are our estimates from the dose that saturates a face, whereas the calculation is for its best site. The 12 chances that H₂ or CH₄ reacts at a collision with a metal were 1.6 decades off, too high in 12, which passes (rev-vdW-DF2 was 1.0 decades off, too high in 10, and passes). The 43 full layers' densities were 27% off, which misses. On metals the outcome was right for 42 of 43 molecules that react on heating, and 18 of 27 that leave whole, which misses. Another 5 of its slowest cases hadn't ended. No rate was checked for a precursor of Mo, Ru or Hf, on a native oxide, or for any precursor on a layer.", "In r²SCAN+rVV10, 39 bound states moved by 0.02 eV on average (1% of the binding), and by 0.2 eV at most. The tops of 34 fastest reactions moved by 0.11 eV (11% of the barrier): four were lower by 0.1 to 0.5 eV, and three were higher, the worst by 0.8 and 1.2 eV. Once a slower reaction's top fell by 0.5 eV, which made it the fastest. Both searches share their potentials and their rules for sites, so they can miss the same path.", "Outside the rates, energies are electronic ones, extrapolated to no smearing, with no zero-point, thermal or entropy terms and no spin–orbit coupling. They hold for this slab and coverage, and the slab's size wasn't varied for this case.", "The face is one ideal slab, without steps, defects or impurities other than any that its description names, and it carries one such molecule in each cell.", "These are calculated steps on ideal slabs, and no forecast of whether or where a film grows, even where the methods agree. A rule that we built on such steps called 22 of 50 published cases of selective deposition rightly (44%), where always saying “no selectivity” gets 25."], "doubts": ["Some of these results are doubtful; see the notes after them."], "binding": {"value": {"quantity": "adsorption energy, which is negative where it binds. With its sign turned it's the barrier to desorption, if none lies in the way of adsorption", "eV": {"r²SCAN+rVV10": -1.24, "optB88-vdW": -1.31, "rev-vdW-DF2": -1.01, "RPBE": 0.6}, "agreement": "The slab's 3 methods with dispersion agree on the sign, and span 0.30 eV, or 24% of r²SCAN+rVV10's value. RPBE, without dispersion, has the opposite sign to r²SCAN+rVV10."}, "relaxed_poses_above_the_lowest_in_r²SCAN+rVV10_eV": "0.00, 0.06, 0.55, 0.66, 0.66, 0.66, 0.74. These are the relaxations' own energies, before any search for a lower magnetic state.", "held_by": "no bond or hydrogen bond, going by distances", "shortest_distances_Å": {"its H to the face's Ti": 2.38}, "its_most_stretched_bond": "Ru–C, by 4%", "states": {"the surface alone": {"bonded_neighbours_Å": {"Ti83": "N70 2.00, N92 2.12, N96 2.12, N104 2.12, N95 2.12", "Ti87": "N74 2.00, N95 2.12, N96 2.12, N100 2.12, N99 2.12"}, "bader_charges_e": {"Ti83": 1.84, "Ti87": 1.84}, "work_function_eV": 2.79, "d_band_centres_from_the_fermi_level_eV": {"Ti83": 0.6, "Ti87": 0.6}, "dipole_e_Å": -0.14}, "the free molecule": {"bonded_neighbours_Å": {"Ru105": "10 C at 2.15 to 2.27", "H134": "C124 1.09", "H137": "C127 1.09"}, "bader_charges_e": {"Ru105": 0.64, "H134": -0.02, "H137": 0.0}, "homo_lumo_gap_eV": {"r²SCAN+rVV10": 3.07}}, "the bound molecule": {"bonded_neighbours_Å": {"Ti83": "N70 2.01, N104 2.12, N96 2.12, N95 2.12, N92 2.12", "Ti87": "N74 2.01, N99 2.12, N100 2.12, N96 2.12, N95 2.12", "Ru105": "10 C at 2.15 to 2.28", "H134": "C124 1.10", "H137": "C127 1.09"}, "bader_charges_e": {"Ti83": 1.84, "Ti87": 1.84, "Ru105": 0.64, "H134": -0.03, "H137": -0.02, "sum over the atoms from the gas": -0.11}, "work_function_eV": 2.44, "dipole_e_Å": 0.07}}, "vibrations": {"method": "r²SCAN+rVV10, harmonic, with imaginary wavenumbers written as negative", "moving_atoms": "C16H22Ru", "zero_point_energy_less_the_reactants_eV": -0.02, "wavenumbers_per_cm": [3182, 3168, 3150, 3138, 3135, 3120, 3116, 3087, 3073, 3071, 3070, 3048, 3046, 3041, 3026, 3000, 2989, 2985, 2979, 2959, 2907, 2886, 1545, 1512, 1504, 1489, 1487, 1483, 1478, 1477, 1464, 1461, 1455, 1441, 1433, 1427, 1391, 1386, 1364, 1353, 1333, 1329, 1327, 1318, 1285, 1269, 1255, 1233, 1213, 1210, 1166, 1158, 1154, 1146, 1109, 1090, 1074, 1070, 1068, 1043, 1029, 1015, 1007, 1002, 973, 968, 954, 952, 947, 931, 918, 908, 895, 882, 841, 821, 811, 792, 781, 776, 768, 699, 674, 631, 615, 590, 568, 525, 487, 464, 429, 412, 394, 382, 372, 365, 323, 300, 285, 272, 255, 237, 218, 210, 171, 139, 125, 120, 85, 75, 62, 58, 47, 34, 25, 15, 8]}, "positions_Å": "N70 0.83 6.63 10.24; N74 3.31 4.97 10.24; Ti83 0.83 6.63 12.25; Ti87 3.31 4.97 12.26; N92 0.41 8.71 12.36; N95 1.24 4.55 12.39; N96 2.90 7.05 12.38; N99 3.73 2.90 12.39; N100 5.39 5.39 12.40; N104 -1.24 6.21 12.38; Ru105 1.18 8.85 16.85; C106 -0.30 13.29 16.06; C107 -0.50 11.77 16.09; C108 0.73 11.06 16.59; C109 1.77 10.73 15.70; C110 2.92 10.03 16.16; C111 3.12 9.79 17.55; C112 2.10 10.14 18.45; C113 0.89 10.71 17.96; H114 -0.07 13.68 17.05; H115 0.53 13.56 15.40; H116 -1.20 13.79 15.69; H117 -0.74 11.41 15.08; H118 -1.35 11.52 16.73; H119 1.68 10.96 14.64; H120 3.68 9.73 15.44; H121 4.02 9.30 17.90; H122 2.21 9.93 19.50; H123 0.08 10.92 18.66; C124 3.17 5.01 15.42; C125 3.07 6.44 15.96; C126 1.66 6.80 16.32; C127 0.77 7.35 15.35; C128 -0.72 7.28 15.61; C129 -0.74 7.90 16.98; C130 0.12 7.34 17.96; C131 0.99 6.17 17.53; H132 4.18 4.78 15.07; H133 2.91 4.26 16.18; H134 2.46 4.86 14.60; H135 3.43 7.13 15.19; H136 3.72 6.55 16.83; H137 1.16 7.63 14.38; H138 -1.16 6.27 15.52; H139 -1.25 7.92 14.90; H140 -1.58 8.52 17.28; H141 -0.04 7.53 19.01; H142 1.73 5.94 18.29; H143 0.43 5.24 17.31"}, "reactions": [{"sort": "scission of its Ru–Et-chd bond", "equation": "Ru(PhEt)(Et-chd) → Ru(PhEt)* + Et-chd*", "reacting_bonds": {"where_the_path's_search_began": "with the molecule's Ru brought to an N atom bonded to five Ti, and its C to a Ti atom bonded to five N", "bonds_to_break": ["Ru105–C126", "Ru105–C127", "Ru105–C129", "Ru105–C130"], "pairs_that_the_search_drew_together": ["Ru105–N92", "C127–Ti83"]}, "outcome": "4 saddles were found on the path. DFT relaxed another start to a lower form of the product than the path's end, and that gives the reaction energy. No way to it was joined.", "doubts": ["Some of these results are doubtful; see the notes after them."], "values": [{"quantity": "barrier, from the bound molecule to the highest saddle", "eV": {"r²SCAN+rVV10": 1.35, "optB88-vdW": 1.29, "rev-vdW-DF2": 1.4, "RPBE": 1.9}, "agreement": "The slab's 3 methods with dispersion span 0.11 eV, or 8% of r²SCAN+rVV10's value."}, {"quantity": "energy of the highest saddle, from the reactants apart", "eV": {"r²SCAN+rVV10": 0.11, "optB88-vdW": -0.02, "rev-vdW-DF2": 0.39, "RPBE": 2.5}, "agreement": "The slab's 3 methods with dispersion lie on both sides of zero, and span 0.41 eV, or 373% of r²SCAN+rVV10's value. RPBE, without dispersion, has the same sign as r²SCAN+rVV10."}, {"quantity": "reaction energy with all the products on the surface, from the reactants apart", "eV": {"r²SCAN+rVV10": -2.43, "optB88-vdW": -2.49, "rev-vdW-DF2": -2.07, "RPBE": 0.41}, "agreement": "The slab's 3 methods with dispersion agree on the sign, and span 0.42 eV, or 17% of r²SCAN+rVV10's value. RPBE, without dispersion, has the opposite sign to r²SCAN+rVV10."}], "states": [{"state": "the path's start", "is": "a minimum", "energy_eV": -1.24, "lengths_Å": {"Ru105–C126": 2.17, "Ru105–C127": 2.16, "Ru105–C129": 2.15, "Ru105–C130": 2.15, "Ru105–N92": 4.55, "C127–Ti83": 3.19}, "bonded_neighbours_Å": {"Ti83": "N70 2.01, N104 2.12, N96 2.12, N95 2.12, N92 2.12", "N92": "Ti80 2.11, Ti79 2.12, Ti84 2.12, Ti83 2.12, Ti58 2.14", "Ru105": "10 C at 2.15 to 2.28", "C126": "C127 1.42, C125 1.50, C131 1.52, Ru105 2.17", "C127": "H137 1.09, C126 1.42, C128 1.51, Ru105 2.16", "C129": "H140 1.09, C130 1.42, C128 1.51, Ru105 2.15", "C130": "H141 1.09, C129 1.42, C131 1.51, Ru105 2.15"}, "bader_charges_e": {"Ti83": 1.84, "N92": -1.76, "Ru105": 0.64, "C126": -0.1, "C127": -0.16, "C129": -0.12, "C130": -0.12, "sum over the atoms from the gas": -0.11}, "work_function_eV": 2.44, "dipole_e_Å": 0.07}, {"state": "saddle 1", "is": "a saddle", "energy_eV": 0.11, "lengths_Å": {"Ru105–C126": 2.09, "Ru105–C127": 2.12, "Ru105–C129": 2.14, "Ru105–C130": 2.11, "Ru105–N92": 2.97, "C127–Ti83": 2.76}, "imaginary_wavenumber_per_cm": 35, "bonded_neighbours_Å": {"Ti83": "N70 2.05, N92 2.11, N96 2.12, N104 2.13, N95 2.14", "N92": "Ti83 2.11, Ti80 2.11, Ti84 2.12, Ti79 2.13, Ti58 2.21", "Ru105": "C126 2.09, C130 2.11, C127 2.12, C129 2.14, C111 2.23, C110 2.52", "C126": "C127 1.44, C125 1.50, C131 1.52, Ru105 2.09", "C127": "H137 1.09, C126 1.44, C128 1.51, Ru105 2.12", "C129": "H140 1.09, C130 1.42, C128 1.51, Ru105 2.14", "C130": "H141 1.08, C129 1.42, C131 1.52, Ru105 2.11"}, "bader_charges_e": {"Ti83": 1.85, "N92": -1.78, "Ru105": 0.5, "C126": -0.07, "C127": -0.2, "C129": -0.1, "C130": -0.09, "sum over the atoms from the gas": -0.26}, "work_function_eV": 2.62, "dipole_e_Å": -0.04, "other_bonds_since_the_reactants": "Ru105–C108, Ru105–C109, Ru105–C112 and Ru105–C113 parted"}, {"state": "intermediate 1", "is": "a minimum", "energy_eV": -1.66, "lengths_Å": {"Ru105–C126": 2.23, "Ru105–C127": 2.21, "Ru105–C129": 2.21, "Ru105–C130": 2.22, "Ru105–N92": 1.91, "C127–Ti83": 3.86}, "bonded_neighbours_Å": {"Ti83": "N95 2.05, N70 2.05, N104 2.13, N96 2.13, N92 2.19", "N92": "Ru105 1.91, Ti58 1.99, Ti79 2.14, Ti84 2.14, Ti80 2.15, Ti83 2.19", "Ru105": "N92 1.91, C129 2.21, C127 2.21, C130 2.22, C126 2.23", "C126": "C127 1.40, C125 1.50, C131 1.52, Ru105 2.23", "C127": "H137 1.09, C126 1.40, C128 1.51, Ru105 2.21", "C129": "H140 1.09, C130 1.40, C128 1.51, Ru105 2.21", "C130": "H141 1.09, C129 1.40, C131 1.51, Ru105 2.22"}, "bader_charges_e": {"Ti83": 1.83, "N92": -1.69, "Ru105": 0.04, "C126": -0.1, "C127": -0.12, "C129": -0.11, "C130": -0.12, "sum over the atoms from the gas": -0.36}, "work_function_eV": 2.97, "dipole_e_Å": -0.26, "other_bonds_since_the_reactants": "Ru105–C108, Ru105–C109, Ru105–C110, Ru105–C111, Ru105–C112 and Ru105–C113 parted"}, {"state": "saddle 2", "is": "a saddle", "energy_eV": -1.05, "lengths_Å": {"Ru105–C126": 2.19, "Ru105–C127": 2.15, "Ru105–C129": 2.27, "Ru105–C130": 2.26, "Ru105–N92": 2.04, "C127–Ti83": 2.59}, "imaginary_wavenumber_per_cm": 82, "bonded_neighbours_Å": {"Ti83": "N70 2.11, N95 2.12, N96 2.12, N104 2.15, N92 2.15, C127 2.59", "N92": "Ru105 2.04, Ti58 2.05, Ti80 2.10, Ti84 2.13, Ti83 2.15, Ti79 2.16", "Ru105": "N92 2.04, C127 2.15, C126 2.19, C130 2.26, C129 2.27", "C126": "C127 1.43, C125 1.50, C131 1.51, Ru105 2.19", "C127": "H137 1.10, C126 1.43, C128 1.52, Ru105 2.15, Ti83 2.59", "C129": "H140 1.09, C130 1.39, C128 1.51, Ru105 2.27", "C130": "H141 1.08, C129 1.39, C131 1.51, Ru105 2.26"}, "bader_charges_e": {"Ti83": 1.87, "N92": -1.74, "Ru105": 0.19, "C126": -0.09, "C127": -0.2, "C129": -0.11, "C130": -0.12, "sum over the atoms from the gas": -0.4}, "work_function_eV": 2.72, "dipole_e_Å": -0.1, "other_bonds_since_the_reactants": "Ti80–H119 formed, and Ru105–C108, Ru105–C109, Ru105–C110, Ru105–C111, Ru105–C112 and Ru105–C113 parted"}, {"state": "intermediate 2", "is": "a minimum", "energy_eV": -1.34, "lengths_Å": {"Ru105–C126": 2.2, "Ru105–C127": 2.24, "Ru105–C129": 2.32, "Ru105–C130": 2.25, "Ru105–N92": 2.1, "C127–Ti83": 2.53}, "other_bonds_since_the_reactants": "Ti80–C109 and Ti80–H119 formed, and Ru105–C108, Ru105–C111, Ru105–C112 and Ru105–C113 parted"}, {"state": "saddle 3", "is": "a saddle", "energy_eV": -1.26, "lengths_Å": {"Ru105–C126": 2.17, "Ru105–C127": 2.22, "Ru105–C129": 2.74, "Ru105–C130": 2.65, "Ru105–N92": 2.05, "C127–Ti83": 2.47}, "imaginary_wavenumber_per_cm": 83, "bonded_neighbours_Å": {"Ti83": "N70 2.09, N95 2.10, N96 2.11, N92 2.14, N104 2.14, C127 2.47", "N92": "Ru105 2.05, Ti58 2.06, Ti80 2.11, Ti79 2.12, Ti83 2.14, Ti84 2.15", "Ru105": "N92 2.05, C126 2.17, C127 2.22, C109 2.24, C110 2.26", "C126": "C127 1.44, C125 1.51, C131 1.52, Ru105 2.17", "C127": "H137 1.10, C126 1.44, C128 1.52, Ru105 2.22, Ti83 2.47", "C129": "H140 1.09, C130 1.35, C128 1.50", "C130": "H141 1.08, C129 1.35, C131 1.51"}, "bader_charges_e": {"Ti83": 1.88, "N92": -1.69, "Ru105": 0.28, "C126": -0.1, "C127": -0.29, "C129": -0.08, "C130": -0.09, "sum over the atoms from the gas": -0.65}, "work_function_eV": 3.0, "dipole_e_Å": -0.28, "other_bonds_since_the_reactants": "Ti80–C109 and Ti80–H119 formed, and Ru105–C108, Ru105–C111, Ru105–C112 and Ru105–C113 parted"}, {"state": "intermediate 3", "is": "a minimum", "energy_eV": -1.37, "lengths_Å": {"Ru105–C126": 2.17, "Ru105–C127": 2.17, "Ru105–C129": 3.38, "Ru105–C130": 3.39, "Ru105–N92": 2.07, "C127–Ti83": 2.46}, "other_bonds_since_the_reactants": "Ti80–C109, Ti80–H119 and Ti83–H137 formed, and Ru105–C108, Ru105–C111, Ru105–C112 and Ru105–C113 parted"}, {"state": "saddle 4", "is": "a saddle", "energy_eV": -0.67, "lengths_Å": {"Ru105–C126": 3.31, "Ru105–C127": 2.85, "Ru105–C129": 4.28, "Ru105–C130": 4.59, "Ru105–N92": 1.97, "C127–Ti83": 3.11}, "imaginary_wavenumber_per_cm": 53, "bonded_neighbours_Å": {"Ti83": "N70 2.03, N92 2.09, N95 2.10, N104 2.11, N96 2.14", "N92": "Ru105 1.97, Ti58 2.00, Ti83 2.09, Ti79 2.13, Ti80 2.15, Ti84 2.17", "Ru105": "N92 1.97, C109 2.16, C110 2.23", "C126": "C127 1.35, C131 1.49, C125 1.51", "C127": "H137 1.09, C126 1.35, C128 1.50", "C129": "H140 1.09, C130 1.33, C128 1.49", "C130": "H141 1.09, C129 1.33, C131 1.49"}, "bader_charges_e": {"Ti83": 1.82, "N92": -1.67, "Ru105": -0.02, "C126": -0.02, "C127": -0.09, "C129": -0.03, "C130": -0.03, "sum over the atoms from the gas": -0.49}, "work_function_eV": 2.79, "dipole_e_Å": -0.15, "other_bonds_since_the_reactants": "Ru105–C108, Ru105–C111, Ru105–C112 and Ru105–C113 parted"}, {"state": "the path's end", "is": "a minimum", "energy_eV": -2.11, "lengths_Å": {"Ru105–C126": 5.52, "Ru105–C127": 5.51, "Ru105–C129": 5.75, "Ru105–C130": 5.77, "Ru105–N92": 1.95, "C127–Ti83": 4.67}, "bonded_neighbours_Å": {"Ti83": "N70 2.04, N95 2.07, N96 2.13, N104 2.13, N92 2.14", "N92": "Ru105 1.95, Ti58 1.96, Ti83 2.14, Ti80 2.14, Ti84 2.14, Ti79 2.15", "Ru105": "N92 1.95, C108 2.25, C111 2.25, C109 2.25, C110 2.25, C113 2.26, C112 2.27", "C126": "C127 1.34, C125 1.50, C131 1.50", "C127": "H137 1.09, C126 1.34, C128 1.50", "C129": "H140 1.09, C130 1.33, C128 1.49", "C130": "H141 1.09, C129 1.33, C131 1.50"}, "bader_charges_e": {"Ti83": 1.82, "N92": -1.67, "Ru105": -0.02, "C126": -0.03, "C127": -0.08, "C129": -0.04, "C130": -0.04, "sum over the atoms from the gas": -0.35}, "work_function_eV": 2.51, "dipole_e_Å": 0.04}, {"state": "the products together on the surface", "bonded_neighbours_Å": {"Ti83": "N70 2.04, N95 2.07, N96 2.12, N104 2.13, N92 2.15", "N92": "Ru105 1.95, Ti58 1.97, Ti79 2.14, Ti80 2.14, Ti84 2.14, Ti83 2.15", "Ru105": "N92 1.95, C113 2.24, C110 2.25, C108 2.25, C109 2.25, C111 2.26, C112 2.27", "C126": "C127 1.35, C131 1.50, C125 1.51", "C127": "H137 1.09, C126 1.35, C128 1.50", "C129": "H140 1.09, C130 1.34, C128 1.49", "C130": "H141 1.09, C129 1.34, C131 1.50"}, "bader_charges_e": {"Ti83": 1.83, "N92": -1.67, "Ru105": -0.02, "C126": -0.06, "C127": -0.09, "C129": -0.08, "C130": -0.1}, "work_function_eV": 2.4, "dipole_e_Å": 0.1}], "vibrations_at_its_top": {"method": "r²SCAN+rVV10, harmonic, with imaginary wavenumbers written as negative", "moving_atoms": "C16H22Ru", "zero_point_energy_less_the_reactants_eV": -0.05, "wavenumbers_per_cm": [3182, 3162, 3153, 3147, 3134, 3102, 3100, 3096, 3088, 3083, 3074, 3047, 3039, 3026, 3015, 3013, 3012, 3002, 2979, 2917, 2910, 2878, 1602, 1535, 1520, 1492, 1490, 1487, 1480, 1480, 1479, 1461, 1443, 1431, 1417, 1407, 1391, 1383, 1374, 1348, 1337, 1331, 1310, 1303, 1268, 1267, 1254, 1232, 1211, 1188, 1178, 1147, 1145, 1129, 1091, 1085, 1084, 1073, 1058, 1038, 1037, 1021, 1007, 991, 981, 975, 965, 955, 945, 944, 931, 918, 907, 890, 838, 826, 806, 785, 778, 772, 761, 695, 677, 628, 626, 572, 554, 509, 480, 465, 434, 414, 396, 387, 380, 332, 321, 285, 263, 242, 222, 207, 177, 147, 140, 114, 101, 92, 87, 83, 68, 55, 44, 34, 28, 27, -64]}, "positions_Å": {"saddle 1": "Ti58 0.41 8.70 10.26; N70 0.83 6.63 10.26; Ti79 -1.67 8.28 12.28; Ti80 -0.01 10.76 12.28; Ti83 0.83 6.64 12.31; Ti84 2.48 9.11 12.26; N92 0.41 8.70 12.47; N95 1.25 4.54 12.33; N96 2.91 7.04 12.38; N104 -1.26 6.20 12.35; Ru105 0.01 7.93 15.31; C106 -2.87 13.42 16.17; C107 -2.21 12.51 15.14; C108 -1.26 11.48 15.69; C109 -0.02 11.26 15.10; C110 0.88 10.29 15.57; C111 0.57 9.55 16.74; C112 -0.70 9.79 17.34; C113 -1.60 10.69 16.80; H114 -3.50 12.87 16.86; H115 -2.12 13.97 16.74; H116 -3.50 14.16 15.66; H117 -1.66 13.13 14.43; H118 -3.02 11.99 14.59; H119 0.31 11.94 14.31; H120 1.89 10.26 15.16; H121 1.36 9.12 17.35; H122 -0.94 9.30 18.26; H123 -2.56 10.82 17.28; C124 3.87 5.92 16.43; C125 2.96 7.12 16.14; C126 1.51 6.73 16.15; C127 0.95 6.05 15.01; C128 -0.24 5.15 15.27; C129 -1.14 6.21 15.84; C130 -0.63 6.85 17.00; C131 0.76 6.46 17.45; H132 4.92 6.21 16.41; H133 3.65 5.49 17.41; H134 3.72 5.13 15.68; H135 3.21 7.53 15.15; H136 3.15 7.90 16.88; H137 1.66 5.79 14.22; H138 -0.04 4.29 15.92; H139 -0.67 4.76 14.34; H140 -2.21 6.20 15.64; H141 -1.31 7.31 17.70; H142 1.12 7.12 18.24; H143 0.86 5.43 17.82", "the products together on the surface": "Ti58 0.41 8.70 10.26; N70 0.83 6.63 10.26; Ti79 -1.69 8.28 12.30; Ti80 0.00 10.79 12.33; Ti83 0.84 6.59 12.29; Ti84 2.52 9.12 12.32; N92 0.42 8.69 12.23; N95 1.24 4.56 12.40; N96 2.92 7.03 12.36; N104 -1.25 6.20 12.36; Ru105 0.42 8.65 14.18; C106 -3.10 9.01 17.31; C107 -2.52 8.95 15.89; C108 -1.05 8.65 15.89; C109 -0.09 9.67 16.13; C110 1.30 9.38 16.12; C111 1.74 8.05 15.91; C112 0.80 7.01 15.71; C113 -0.58 7.32 15.68; H114 -4.17 9.21 17.28; H115 -2.95 8.07 17.83; H116 -2.62 9.80 17.89; H117 -2.67 9.91 15.38; H118 -3.04 8.20 15.30; H119 -0.43 10.69 16.27; H120 2.02 10.17 16.26; H121 2.80 7.83 15.89; H122 1.14 5.99 15.55; H123 -1.30 6.53 15.47; C124 8.64 12.93 15.61; C125 7.52 13.95 15.65; C126 6.12 13.42 15.39; C127 5.09 14.26 15.22; C128 3.66 13.83 15.31; C129 3.48 12.37 15.04; C130 4.51 11.51 15.11; C131 5.89 11.94 15.50; H132 9.61 13.41 15.74; H133 8.53 12.18 16.40; H134 8.70 12.38 14.66; H135 7.73 14.76 14.94; H136 7.51 14.41 16.65; H137 5.28 15.34 15.19; H138 3.02 14.42 14.64; H139 3.28 14.05 16.32; H140 2.48 11.99 14.84; H141 4.34 10.44 14.98; H142 6.10 11.62 16.53; H143 6.63 11.41 14.88"}, "notes_on_the_results": {"doubts": ["By intermediate 1, Ru105–C108, Ru105–C109, Ru105–C110, Ru105–C111, Ru105–C112 and Ru105–C113 parted too.", "Another proposed path, which might be lower, came to nothing in DFT. The path has a hump, at which no saddle was found.", "In saddle 1 the molecule comes within 2.5 Å of its periodic image, so the values are those of a crowded layer.", "At saddle 1 none of the step's own bonds is clearly forming or breaking: each is either well beyond a bond's length or little changed by the unstable mode, in which H141 moves most. So it's either a very loose saddle or that of another motion on the way, such as a group's turning. Values that rest on it are this path's, and a better path may lie lower."]}}], "other_sorts_that_were_searched": [{"sort": "scission of one of its C–H bonds on the face's metal atoms", "equation": "Ru(PhEt)(Et-chd) → C₁₆H₂₁Ru* + H*, by C–H scission, on the face's metal atoms", "outcome": "The potential ranked it behind those above, so DFT didn't follow it."}, {"sort": "scission of one of its C–H bonds at the face's N", "equation": "Ru(PhEt)(Et-chd) → C₁₆H₂₁Ru* + H*, by C–H scission, with the H going to the face's N", "outcome": "The potential ranked it behind those above, so DFT didn't follow it."}, {"sort": "scission of its Ru–PhEt bond", "equation": "Ru(PhEt)(Et-chd) → Ru(Et-chd)* + PhEt*", "outcome": "Its path starts from a molecule that has already opened or lost a ligand, so it gives no barrier for the whole molecule."}], "rates": {"about": "Rates are by transition-state theory, from each named method's energies on r²SCAN+rVV10's structures, with a value for each temperature. The spread is the range of the methods' logarithms. rev-vdW-DF2 and optB88-vdW are close kin, so their agreement shows little. Gases are ideal, with their translation, rigid rotation, symmetry number and spin. Calculated vibrations are r²SCAN+rVV10's harmonic ones, of the whole molecule and of the surface's light atoms that it engages. A small imaginary one counts as real, and any under 50 cm⁻¹ is raised to that. Every site is taken to cover 0.2 nm², to match the calculated one, to ignore its neighbours and to trap each molecule that strikes it while it's empty. Desorption follows from that by detailed balance. “At once” marks a constant over kT/h, about 10¹³ s⁻¹, where this theory fails and no spread is given. A reaction's rate is how fast an unreacted site is converted for good, if that were its only reaction. A product can fall back until its by-product leaves, or until a further step uses it up, which is assumed to take a second. Only the time that a site spends unreacted is counted, so a rate can exceed that step's. The rate includes the wait for a molecule, so it can't exceed the collisions, and methods that all reach that limit may still differ on the barrier. Tunnelling, other conformers and a weakly bound molecule's free gliding are left out, so the spread isn't the whole error. These are single steps on an ideal face, and not rates of growth.", "celsius": [150, 250, 350, 450], "gas_pressure_Pa": 10, "log10_collisions_with_a_site_per_second": [4.2, 4.1, 4.1, 4.0], "the_whole_molecule": {"vibrations": "calculated", "entropy_of_adsorption_J_per_mol_K_at_250_C_and_1_bar": -197, "desorption": {"log10_prefactor_per_second_at_250_C": 18.2, "arrhenius_activation_energy_eV_at_250_C": {"r²SCAN+rVV10": 1.17, "rev-vdW-DF2": 0.94, "optB88-vdW": 1.24}, "log10_rate_constant_per_second": {"r²SCAN+rVV10": [4.2, 6.9, 8.7, 10.0], "rev-vdW-DF2": [7.0, 9.2, 10.6, 11.6], "optB88-vdW": [3.4, 6.2, 8.1, 9.5], "spread": [3.6, 3.0, 2.5, 2.1]}}, "log10_share_of_sites_taken_if_it_did_not_react": {"r²SCAN+rVV10": [-0.3, -2.8, -4.6, -5.9], "rev-vdW-DF2": [-2.8, -5.0, -6.5, -7.6], "optB88-vdW": [-0.1, -2.1, -4.1, -5.4], "spread": [2.7, 2.9, 2.4, 2.2]}}, "reactions": [{"equation": "Ru(PhEt)(Et-chd) → Ru(PhEt)* + Et-chd*", "vibrations": "calculated", "over_its_transition_state_from_the_bound_molecule": {"log10_prefactor_per_second_at_250_C": 13.0, "arrhenius_activation_energy_eV_at_250_C": {"r²SCAN+rVV10": 1.35, "rev-vdW-DF2": 1.39, "optB88-vdW": 1.29}, "log10_rate_constant_per_second": {"r²SCAN+rVV10": [-3.0, 0.0, 2.1, 3.6], "rev-vdW-DF2": [-3.6, -0.4, 1.7, 3.3], "optB88-vdW": [-2.3, 0.6, 2.6, 4.0], "spread": [1.3, 1.0, 0.9, 0.7]}}, "log10_reverse_rate_constant_per_second": {"r²SCAN+rVV10": [-17.5, -11.9, -8.0, -5.3], "rev-vdW-DF2": [-16.7, -11.2, -7.5, -4.8], "optB88-vdW": [-16.8, -11.3, -7.5, -4.8], "spread": [0.8, 0.7, 0.5, 0.5]}, "log10_chance_that_a_colliding_molecule_reacts_before_it_leaves": {"r²SCAN+rVV10": [-7.2, -6.9, -6.6, -6.4], "rev-vdW-DF2": [-10.6, -9.6, -8.9, -8.3], "optB88-vdW": [-5.7, -5.7, -5.6, -5.5], "spread": [4.9, 3.9, 3.3, 2.8]}, "log10_rate_per_site_per_second": {"r²SCAN+rVV10": [-3.4, -2.8, -2.5, -2.3], "rev-vdW-DF2": [-6.5, -5.5, -4.8, -4.3], "optB88-vdW": [-2.4, -1.5, -1.5, -1.4], "spread": [4.1, 4.0, 3.3, 2.9]}}]}, "notes_on_the_results": {"doubts": ["The bound molecule comes within 2.4 Å of its periodic image, so its energy includes that contact.", "The lowest pose, at -1.90 eV in r²SCAN+rVV10, has one of the molecule's own bonds open. It isn't taken as the bound molecule, as a reaction's path opens such a bond on its way. That can be easy, and a molecule that settles in that pose is held more firmly, and may face higher barriers, than is given.", "No result was reached for scission of its Ru–PhEt bond, which might be fast."]}, "run_times": ["placing of the adsorbate's starts, by geometry alone: 7 s on 4 vCPUs (AMD EPYC).", "relaxations with a learned potential, and not DFT, 2 runs (143 atoms): 3 to 53 s each on one shared H100.", "anneals by molecular dynamics, and relaxations with a learned potential, and not DFT, 3 runs (143 atoms): 56 to 61 s each on one shared H100.", "search for poses with the learned potential PET-MAD-S 1.6.0 and D3 (143 atoms): 1,303 s on 16 vCPUs (Intel Xeon).", "r²SCAN+rVV10 relaxation, with the learned potential PET-MAD choosing the steps, 11 runs (104 to 143 atoms): 138 to 610 s each on 16 vCPUs (AMD EPYC, Intel Xeon).", "r²SCAN+rVV10 single point, with a search for lower electronic states, 19 runs (104 to 143 atoms): 693 to 2,099 s each on 16 vCPUs (AMD EPYC, Intel Xeon).", "r²SCAN+rVV10 relaxation of a molecule in the DFT code, with the learned potential PET-MAD choosing the steps (39 atoms): 51 s on 16 vCPUs (AMD EPYC).", "r²SCAN+rVV10 single point of a molecule in the DFT code, with a search for lower electronic states (39 atoms): 48 s on 16 vCPUs (AMD EPYC).", "search for the step's paths with the learned potential PET-MAD and D3(BJ), 4 runs (143 atoms): 2,269 to 8,525 s each on 16 vCPUs (AMD EPYC, Intel Xeon).", "r²SCAN+rVV10 search for saddles and their ends in the DFT code, with the learned potential PET-MAD choosing the steps, 2 runs (143 atoms): 3,419 to 32,483 s each on 16 vCPUs (AMD EPYC).", "r²SCAN+rVV10 search for saddles and their ends in the DFT code, with the learned potential PET-MAD choosing the steps (143 atoms): 1,645 s on one H100.", "r²SCAN+rVV10 search for saddles and their ends in the DFT code, with the learned potential PET-MAD choosing the steps, 3 runs (143 atoms): 653 to 1,385 s each on one H200.", "rev-vdW-DF2 single point, with a search for lower electronic states, 3 runs (104 to 143 atoms): 426 to 638 s each on 16 vCPUs (AMD EPYC, Intel Xeon).", "optB88-vdW single point, with a search for lower electronic states, 3 runs (104 to 143 atoms): 444 to 716 s each on 16 vCPUs (AMD EPYC, Intel Xeon).", "RPBE single point, with a search for lower electronic states, 3 runs (104 to 143 atoms): 371 to 417 s each on 16 vCPUs (AMD EPYC).", "rev-vdW-DF2 single point of a molecule in the DFT code, with a search for lower electronic states (39 atoms): 24 s on 16 vCPUs (AMD EPYC).", "optB88-vdW single point of a molecule in the DFT code, with a search for lower electronic states (39 atoms): 28 s on 16 vCPUs (AMD EPYC).", "RPBE single point of a molecule in the DFT code, with a search for lower electronic states (39 atoms): 15 s on 16 vCPUs (AMD EPYC).", "rev-vdW-DF2 single points on 3 structures in the DFT code, with a search for lower electronic states (143 atoms): 1,653 s on 16 vCPUs (AMD EPYC).", "optB88-vdW single points on 3 structures in the DFT code, with a search for lower electronic states (143 atoms): 1,637 s on 16 vCPUs (AMD EPYC).", "RPBE single points on 3 structures in the DFT code, with a search for lower electronic states (143 atoms): 1,803 s on 16 vCPUs (AMD EPYC).", "rev-vdW-DF2 single points on 7 structures in the DFT code, with a search for lower electronic states (143 atoms): 5,745 s on 16 vCPUs (AMD EPYC).", "optB88-vdW single points on 7 structures in the DFT code, with a search for lower electronic states (143 atoms): 4,492 s on 16 vCPUs (AMD EPYC).", "RPBE single points on 7 structures in the DFT code, with a search for lower electronic states (143 atoms): 4,527 s on 16 vCPUs (AMD EPYC).", "r²SCAN+rVV10 force constants by finite differences in the DFT code, 14 runs (39 to 143 atoms): 490 to 11,502 s each on 16 vCPUs (AMD EPYC, Intel Xeon)."]}